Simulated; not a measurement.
{"formula": "MgHgCd2S4", "space_group": "I-42m", "property": "point defect", "of": {"defect": "La on Hg's site"}, "method": {"name": "DD-RSH-CAM supercell at one k-point, with the atoms held where r²SCAN+rVV10 left them after a search in PBEsol, and corrected for its size", "program": "VASP 6.6.1, with our DFT code for the band gap and the permittivities, and pydefect 0.10.1 for the correction", "known_error": "Seventeen donors' levels were 0.19 eV from measured ones on average, but the six deeper than 0.1 eV were 0.4 off and the worst 1.7."}, "notes": ["Charges from +1 to −1 were calculated, in a supercell of 48 atoms whose images lie 10.9 Å apart. There, at one mean-value k-point, away from Γ, VASP relaxed eight defect structures with PBEsol, and then, with r²SCAN+rVV10, the best at each charge that the defect held. A relaxation stops, often at its first step in the second functional, once it is predicted to gain under 4 meV more in the first or 8 meV in the second, and that gain is counted. One that runs out of steps may have up to 50 meV left. The size correction (after Kumagai and Oba) uses a static permittivity of 9.7 to 10.7 by axis.", "VASP then ran DD-RSH-CAM on four of the defect's structures and on the perfect cell, with the atoms held. Those are the states that were stable in r²SCAN or might become so, and the hybrid hasn't tested any other charge. The valence-band top is the perfect cell's highest level, moved by r²SCAN's step from its k-point to the true top, and the gap of 2.8 eV is DD-RSH-CAM's by our DFT code. These values leave out spin–orbit coupling, which hardly changes the ground state's gap. DD-RSH-CAM's share of exact exchange falls from 100% at short range to 18% at long range, which is the inverse of the crystal's electronic permittivity, and is half way between at 0.4 Å.", "Only the nearest neighbours are listed, so longer bonds may be left out.", "A shallow level's depth isn't the hybrid's own, since the model takes its mass and permittivity from the study in r²SCAN.", "The remaining notes are on the crystal's structure and ground state.", "The gap in r²SCAN+rVV10 is typically 20 to 30% too narrow, by our tests."], "caution": "Some of these results are doubtful; see the notes after them.", "values": {"host_band_gap_eV": 2.79, "stable_charges": [1, 0], "transition_levels": [{"charges": "+1/0", "above_valence_band_eV": 2.77, "below_conduction_band_eV": 0.03, "kind": "shallow donor"}]}, "structure": {"cell": {"a": 5.8, "c": 11.644}, "sites": [["Mg", "2a", 0, 0, 0], ["Hg", "2b", 0, 0, 0.5], ["Cd", "4d", 0, 0.5, 0.25], ["S", "8i", 0.2409, 0.2409, 0.1227]], "relaxed_in": "r²SCAN+rVV10", "starting_structure": "a calculated one from the Alexandria database"}, "ground_state": {"method": "r²SCAN+rVV10", "program": "our DFT code", "energy_above_hull_meV_per_atom": 29, "magnetic_order": "none"}, "notes_on_the_results": {"notes": ["As the Fermi level rises through the gap, the defect's charge goes from +1 to 0. (+1/0) is shallow: no deeper state of its electron was found, and a hydrogen-like model with a calculated band mass of 0.19 free-electron masses binds it by roughly 0.026 eV. No negative state was found to be stable in the gap (though the crossing (+1/−1) lies only 0.20 eV inside the conduction band).", "Counting from the valence-band top, the study from r²SCAN+rVV10's energies, in HSE06's gap of 2.2 eV, has (+1/0) shallow, about 0.026 eV from the conduction-band bottom by a hydrogen-like model.", "At a charge of +1, it has 4 S at 2.74 Å, where Hg had 4 S at 2.56 Å.", "Where La has a partly filled d or f shell, its levels are less sure, since its structures and spins are r²SCAN's, and a hybrid too can misplace such a shell. At a charge of −1 the extra electrons spread widely from each of the search's usual starting structures that settled in PBEsol, whose conduction band lies too low. So three distorted starting structures were relaxed again at a k-point where that band lies 0.58 eV higher. The lowest structure that kept those electrons localised was relaxed in r²SCAN+rVV10 at the usual k-point, and kept them there too.", "These further numbers aren't settled. Another state at a charge of 0 isn't counted, since some of the charge is in a band. If it is counted, then by DD-RSH-CAM's own states, at +1, 0 and −1, (+1/0) lies 0.57 eV inside the conduction band. The energy of so spread an electron depends on the cell. At its one k-point, the perfect crystal's lowest empty level lies 1.03 eV above the conduction-band bottom, and the electron gains up to 0.31 eV by exchange with itself."]}, "run_times": {"this_property": ["Our DFT code, r²SCAN DFPT permittivity and Born charges with their ground state (8 atoms, 75 k-points, further k-points of its own for the field's response): 18 s on 16 vCPUs (Intel Xeon).", "Our DFT code, RPA@r²SCAN dielectric matrix at one q-point with its ground state (8 atoms, 4 k-points, 817 empty bands, 150 eV screening cutoff): 18 s on 16 vCPUs (AMD EPYC).", "Our DFT code, DD-RSH-CAM single point (8 atoms, 75 k-points): 28 s on 16 vCPUs (AMD EPYC).", "Our DFT code, r²SCAN single point, 2 runs (8 atoms): 6 s (75 k-points) and 14 s (200 k-points) on 4 vCPUs (Intel Xeon 6975P-C).", "Our DFT code, r²SCAN single point with band energies, 3 runs (8 atoms): from 8 s (75 k-points, bands at 3 k-points) to 12 s (75 k-points, bands at 49 k-points) on 4 vCPUs, summing to 30 s.", "Our DFT code, HSE06 single point (8 atoms, 75 k-points): 26 s on 16 vCPUs (AMD EPYC).", "Our DFT code, r²SCAN DFPT Γ-point phonons, permittivity and Born charges with their ground state (8 atoms, 75 k-points, further k-points of its own for the field's response): 33 s on 16 vCPUs (AMD EPYC).", "pydefect, finite-size charge corrections, 13 runs: 2 to 3 s each on 4 vCPUs, summing to 32 s.", "Its runs, timed or not, include those on the perfect crystal, and the semilocal search for the defect's structures."]}}